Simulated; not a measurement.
{"formula": "La3AuGe", "space_group": "P-1", "property": "magnetic ground state among collinear orders", "method": {"name": "r²SCAN", "program": "dft", "known_error": "On metals with no moment on V to Ni or in an f shell in our tests, it told rightly whether a magnet has a net moment or is an antiferromagnet in 4 of 7, gave moments to 7 of 18 that have no magnetic order, and made weak magnets' moments several times too large. Its competing phases and elements may have used any of our builds. Put on one zero, their energies agreed within 0.13 meV per atom in nine of ten, but about one magnetic run in fifty ended in another state."}, "notes": ["The moments are spins alone, and a site's is that within a sphere whose radius is about 0.4 of its atom's shortest bond.", "A label such as La1 counts that element's sites, in the structure's order.", "The polarisation is averaged over about 0.1 eV.", "The values leave out spin–orbit coupling.", "r²SCAN can give a metal moments that are too large, or that the real one lacks, and can choose the wrong order."], "caution": "Some of these results are doubtful; see the notes after them.", "structure": {"cell": {"a": 6.221, "b": 6.269, "c": 8.195, "alpha": 82.64, "beta": 76.39, "gamma": 75.94}, "sites": [["La", "2i", 0.0595, 0.2143, 0.0785], ["La", "2i", 0.2083, 0.1919, 0.5307], ["La", "2i", 0.4173, 0.6625, 0.1914], ["Au", "2i", 0.2751, 0.6651, 0.5809], ["Ge", "2i", 0.4346, 0.8777, 0.8164]], "relaxed_in": "r²SCAN", "starting_structure": "a calculated one from the Alexandria database"}, "values": {"magnetic_order": "ferrimagnetic", "kind_of_order_is_decided_in_this_method": false, "net_moment_μB_per_formula_unit": 0.05, "magnetisation_T": 0.004, "site_moments_μB": {"La1": -0.05, "La2": 0.07}, "spin_polarisation_at_fermi_level_percent": 14, "list_of_orders": [{"order": "weak moments", "energy_meV_per_magnetic_atom": 0}, {"order": "no moments", "energy_meV_per_magnetic_atom": 39}]}, "ground_state": {"method": "r²SCAN", "program": "dft", "energy_above_hull_meV_per_atom": 84}, "notes_on_the_results": {"notes": ["A rougher run with slight opposed spins ended close enough in energy to parallel spins that those may not be the lowest, so the kind of order isn't decided.", "By their coarse meshes of k-points, the list's energies can be several meV off.", "Spins are parallel out to 3.80 Å, and opposed in all of the La1–La2 pairs at 4.00 Å and in none of the La2–La2 pairs at 4.09 Å.", "This is the lowest state found from seven collinear starts. The list's distances and energies, per magnetic atom, are from rougher runs with fewer k-points, on the structure relaxed from parallel spins. With the two compared states relaxed and with the full k-points, the best other state whose large spins aren't parallel, which has no moments, lies 31 meV per magnetic atom higher. One rougher run, whose opposed spins are slight within the atomic spheres, ended 4.5 meV per magnetic atom above parallel spins, and isn't counted among the other states. So parallel spins may lead by less or not at all. The atoms that count as magnetic here are 2/3 of the La."]}}